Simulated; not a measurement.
{"step": "CH2CH* → CH2C* + H*", "face": "PtSi(011)", "about": "Part of a network of reactions for the thermal atomic layer deposition of PtSi on itself. The slab was cut from the crystal at rev-vdW-DF2's lattice (a = 5.657, b = 3.626, c = 5.967 Å), and is 8.2 Å thick, with its lowest 50% of atoms held and Si outermost. In rev-vdW-DF2 it had the lowest surface energy of 37 endings of 9 low-index faces that aren't polar, each in its smallest cell, at chemical potentials midway between those of the film's equilibria with its two neighbouring solids. In rev-vdW-DF2's tests of this slab with Cl, CO and an adatom, a finer k-mesh than the energies' moved an energy of adsorption by up to 0.02 eV (1.4%), and more held layers by 0.11 eV (9.7%), where the percentages are of those energies' mean size.", "method": "Plane-wave PAW DFT in our DFT code. rev-vdW-DF2 made the structures and vibrations, from starts that learned potentials proposed, and r²SCAN+rVV10, optB88-vdW and RPBE are single points on those structures. optB88-vdW is close kin to rev-vdW-DF2, so their agreement shows little, and RPBE has no dispersion, so it binds large fragments too weakly. A star marks what is adsorbed. Each fragment is alone in its cell on a clean face, where a film that grows is crowded and rough. Energies are electronic, with no zero-point energy unless they say so. The slab is Pt48Si48, with its lowest 48 atoms held, in a cell of 1.58 nm² by 25 Å, with a dipole correction. Its k-mesh is 2×2 shifted for structures and 2×2 shifted for energies, which are extrapolated from a Gaussian smearing of 0.2 eV. Each energy had a search for lower electronic states. rev-vdW-DF2's also tested for a magnet, and the other methods have spin only where it found one. Wavenumbers are with the slab held still, so by the reduced mass the stretch of a bond to one of its atoms is too low, by up to about half where that atom is much the lighter. Reactants and products are each at their lowest found, and apart, from runs that aren't among those timed here. Atoms count as bonded within 1.22 times the sum of their covalent radii plus 0.1 Å, and hollows of different stacking aren't told apart.", "search": "The learned potential PET-MAD began 18 scans and 40 guesses with the bonds half made, and refined the lowest, which it also tried at 24 other places. Another learned potential climbed from 32 copies of the lowest tops. DFT tried 2 of the lowest paths, and a lower one may exist. Moves between sites and conformers are taken to be faster than the step. One calculator jumped between all these structures, which is the likely cause of any warning on its trajectory's energy.", "known_errors": ["Against 15 barriers of small molecules on Ru, Rh, Ir and NiAl, derived from measurements (three are those of functionals that match molecular beams, one of them RPBE), the mean absolute error was 0.41 eV (46% of the mean size) in rev-vdW-DF2, 0.50 (55%) in r²SCAN+rVV10, 0.35 (39%) in optB88-vdW and 0.16 (18%) in RPBE. On average rev-vdW-DF2 put the 7 from the gas 0.56 eV (77%) too low, the 5 splittings on the surface 0.29 eV (31%) too low and the 3 recombinations 0.28 eV (22%) too high. In rev-vdW-DF2, 29 differences between them of over 0.2 eV (0.87 on average) were 58% off, and 86% had the right sign. So rev-vdW-DF2 missed our pass mark (0.2 eV and 25%, with differences under 50% off and 85% right in sign). RPBE met it. Trends between faces are barely tested. No measured case had a halogen, a precursor or a large ligand, or was on Mo or a silicide.", "A random 162 steps were searched again on PET-MAD alone, about three times as hard and from another seed. In rev-vdW-DF2 its top was over 0.1 eV lower (about 14% of a typical barrier) in 24, and that much higher in 11. Only 10 of the lower ones were converged saddles that lead to the products, and those were at most 0.5 eV lower.", "As a test of the program alone, VASP made r²SCAN+rVV10 single points on the same structures for 1099 steps of smaller fragments without spin. Its barriers differed from our DFT code's by a mean 0.004 eV (0.6% of their mean size), and by at most 0.03."], "outcome": "The top is a saddle that was converged on DFT's forces, with a negative curvature along its mode. DFT relaxations from its two sides gave the structures before and after it. Those could stop at 0.05 eV/Å, so either may be a shelf and no true minimum.", "top_above_the_reactants_eV": {"rev-vdW-DF2": 2.08, "r²SCAN+rVV10": 2.18, "optB88-vdW": 2.1, "RPBE": 2.05, "range": "0.13 eV, 6% of their mean size (0.10 eV without RPBE)"}, "reaction_energy_eV": {"rev-vdW-DF2": 0.8, "r²SCAN+rVV10": 0.73, "optB88-vdW": 0.79, "RPBE": 0.75, "range": "0.07 eV, 9% of their mean size (0.07 eV without RPBE)", "signs": "agree"}, "rates": {"about": "By transition-state theory, at kT/h over the highest in free energy of the top and the two sides, with no tunnelling, diffusion or count of equivalent paths. Where two fragments meet, a constant is per site, and is to be multiplied by both coverages. The adsorbate's atoms vibrate harmonically on a rigid slab, with imaginary modes and those under 50 cm⁻¹ raised to that, which understates the entropy of what is loosely bound.", "°C": [200, 300, 400], "forward": {"rev-vdW-DF2_zero_point_change_to_the_top_eV": -0.21, "rev-vdW-DF2_prefactor_over_the_top_at_300_°C_per_s": "9.8e+12", "log10_rate_constant_per_s": {"rev-vdW-DF2": [-7.0, -3.4, -0.9], "r²SCAN+rVV10": [-8.1, -4.3, -1.7], "optB88-vdW": [-7.2, -3.6, -1.1], "RPBE": [-6.7, -3.2, -0.7], "range": [1.4, 1.1, 1.0], "range_without_RPBE": [1.1, 0.9, 0.8]}}, "backward": {"rev-vdW-DF2_zero_point_change_to_the_top_eV": -0.11, "rev-vdW-DF2_prefactor_over_the_top_at_300_°C_per_s": "3.7e+13", "log10_rate_constant_per_s": {"rev-vdW-DF2": [1.0, 3.3, 4.9], "r²SCAN+rVV10": [-0.8, 1.8, 3.6], "optB88-vdW": [0.7, 3.0, 4.7], "RPBE": [0.8, 3.1, 4.7], "range": [1.8, 1.5, 1.3], "range_without_RPBE": [1.8, 1.5, 1.3]}}}, "in_rev-vdW-DF2": {"apart": {"CH2CH*": "C to 1 Si", "CH2C*": "C to 2 Si", "H*": "H to 1 Si"}, "along_the_path": {"before": {"eV_against_the_top_on_the_structures_mesh": -2.03, "parting_C1–H2_Å": 1.1, "bonded": "C to 1 Si"}, "top": {"eV_against_the_top_on_the_structures_mesh": 0.0, "parting_C1–H2_Å": 1.91, "bonded": "C to 1 Si; H to 1 Si"}, "after": {"eV_against_the_top_on_the_structures_mesh": -0.84, "parting_C1–H2_Å": 3.71, "bonded": "C to 1 Si; H to 1 Si"}}, "at_the_top": {"bonds_to_the_slab_Å": {"C1–Si(s)": [1.82], "H2–Si(s)": [1.6]}, "own_bonds_Å": {"C1–C3": 1.32, "C3–H4": 1.1, "C3–H5": 1.1}, "bader_charge_e": -1.15, "bader_charges_e": {"C1": -0.84, "H2": -0.41, "C3": -0.02, "H4": 0.06, "H5": 0.06}, "work_function_eV": {"clean": 5.07, "with_it": 4.82}, "largest_move_of_a_slab_atom_Å": 0.15, "wavenumbers_cm-1": "980i 66 103 166 294 373 466 653 873 910 1343 1486 1605 2977 3043", "structure_Å": "C1 0.00 0.00 1.70; H2 0.39 1.85 1.41; C3 0.13 -0.35 2.96; H4 0.00 -1.38 3.30; H5 0.39 0.38 3.74; Si(s) -0.39 -0.53 0.00; Si(s) 0.75 2.57 0.02"}}, "doubts": ["Some of these results are doubtful; see the notes after them."], "notes_on_the_results": {"doubts": ["CH2C* moves an atom of the slab by 1.03 Å, so it doesn't simply lie on the face as that was cut."]}, "run_times": ["a search for a fragment's poses with the learned potential PET-MAD (101 atoms): 261 s on 16 vCPUs (AMD EPYC).", "a search for a step's saddles with the learned potential PET-MAD (101 atoms): 867 s on 16 vCPUs (AMD EPYC).", "rev-vdW-DF2 search for a saddle and its ends in our DFT code, with the learned potential PET-MAD choosing the steps, 2 runs (101 atoms): 711 to 1,384 s each on 16 vCPUs (AMD EPYC).", "rev-vdW-DF2 relaxation of a slab in our DFT code (96 atoms): 43 s on 16 vCPUs (AMD EPYC).", "rev-vdW-DF2 single point on a slab in our DFT code, with a search for lower electronic states, 3 runs (96 to 101 atoms): 25 to 526 s each on 16 vCPUs (AMD EPYC).", "r²SCAN+rVV10 single point on a slab in our DFT code, with a search for lower electronic states, 2 runs (96 to 101 atoms): 137 to 244 s each on 16 vCPUs (AMD EPYC, Intel Xeon).", "optB88-vdW single point on a slab in our DFT code, with a search for lower electronic states, 2 runs (96 to 101 atoms): 42 to 146 s each on 16 vCPUs (AMD EPYC, Intel Xeon).", "RPBE single point on a slab in our DFT code, with a search for lower electronic states, 2 runs (96 to 101 atoms): 25 to 60 s each on 16 vCPUs (AMD EPYC).", "searches for saddles and their ends with a learned potential, and not DFT (101 atoms): 12 s on one shared H100.", "rev-vdW-DF2 force constants of an adsorbate by finite differences in our DFT code (101 atoms): 1,766 s on 16 vCPUs (Intel Xeon)."]}